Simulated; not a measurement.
{"formula": "Ni7Rh2Pd", "space_group": "P-1", "property": "magnetic ground state among collinear orders", "method": {"name": "r²SCAN", "program": "dft", "known_error": "On metals of V to Ni other than oxides and halides in our tests, it told rightly whether a magnet has a net moment or is an antiferromagnet in 82 of 96, made strong magnets' net moments 14% too large on average, and gave moments to 13 of 22 that have no magnetic order. Its competing phases and elements may have used any of our builds. Put on one zero, their energies agreed within 0.13 meV per atom in nine of ten, but about one magnetic run in fifty ended in another state."}, "notes": ["The moments are spins alone, and a site's is that within a sphere whose radius is about 0.4 of its atom's shortest bond.", "A label such as Ni1 counts that element's sites, in the structure's order.", "Moments that are too large can reverse the polarisation's sign, as they do in iron.", "In our tests r²SCAN made most magnetic metals' net moments too large, a few by over half. A weak moment can be several times too large, and even a large one may not be real."], "caution": "Some of these results are doubtful; see the notes after them.", "structure": {"cell": {"a": 4.401, "b": 4.458, "c": 6.748, "alpha": 102.91, "beta": 108.48, "gamma": 99.55}, "sites": [["Ni", "1a", 0, 0, 0], ["Ni", "2i", 0.1986, 0.5919, 0.1916], ["Ni", "2i", 0.396, 0.1901, 0.3934], ["Ni", "2i", 0.4011, 0.7036, 0.9031], ["Rh", "2i", 0.2133, 0.1086, 0.7123], ["Pd", "1g", 0, 0.5, 0.5]], "relaxed_in": "r²SCAN", "starting_structure": "a calculated one from the Alexandria database"}, "values": {"magnetic_order": "ferromagnetic", "kind_of_order_is_decided_in_this_method": true, "net_moment_μB_per_formula_unit": 7.61, "magnetisation_T": 0.75, "site_moments_μB": {"Ni1": 0.93, "Ni2": 0.92, "Ni3": 0.94, "Ni4": 0.88, "Rh": 0.76, "Pd": 0.27}, "spin_polarisation_at_fermi_level_percent": -74, "list_of_orders": [{"order": "parallel spins", "energy_meV_per_magnetic_atom": 0}, {"order": "spins opposed in none of the Ni4–Rh pairs at 2.47 Å, none of the Ni2–Ni2 pairs at 2.48 Å, none of the Ni2–Ni4 pairs at 2.49 Å, none at 2.52 Å and all of the Ni3–Ni3 pairs at 2.56 Å (0.6 μB on Rh)", "energy_meV_per_magnetic_atom": 42}, {"order": "spins opposed in none of the Ni2–Ni2 pairs at 2.48 Å, all of the Ni2–Ni4 pairs at 2.49 Å, none at 2.52 Å and none of the Ni3–Ni3 pairs at 2.56 Å (0.1 μB on Rh)", "energy_meV_per_magnetic_atom": 70}, {"order": "spins opposed in all of the Ni4–Rh pairs at 2.47 Å, none of the Ni2–Ni2 pairs at 2.48 Å, none of the Ni2–Ni4 pairs at 2.49 Å, all at 2.52 Å and all of the Ni3–Ni3 pairs at 2.56 Å (0.5 to 0.9 μB on Ni and 0.2 μB on Rh)", "energy_meV_per_magnetic_atom": 78}]}, "ground_state": {"method": "r²SCAN", "program": "dft", "energy_above_hull_meV_per_atom": 35}, "notes_on_the_results": {"notes": ["By their coarse meshes of k-points, the list's energies can be several meV off.", "The polarisation is averaged over about 0.1 eV, and is negative since it favours the minority spin.", "This is the lowest state found from 43 collinear starts. The list's distances and energies, per Ni or Rh atom, are from rougher runs with fewer k-points, on the structure relaxed from parallel spins. With the two compared states relaxed and with the full k-points, the best other state lies 41 meV per Ni or Rh atom higher. The list leaves out further states, from +71 up.", "The ground state leaves out spin–orbit coupling, which is strong on Rh, and can change or remove the moments, and with them the order and any gap."]}}